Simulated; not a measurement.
{"material": "amorphous SiO₂/largely crystalline HfO₂ with an oxide layer of 75% P and 25% Sr", "family": "dipole layers between amorphous silica and largely crystalline hafnia", "design": {"dopant": "Sr", "codopant": "P", "share": 75}, "added_cations_1e14_per_cm2": {"P": 5.44, "Sr": 1.81}, "method": "Learned potentials made this structure. NEP89 quenched the two films, and PET-MAD relaxed them, and then, with every mass set to 25 u, melted the middle of the stack at 5000 K, held it at 3200 K for 4.5 ps, cooled it to 1400 K in 9 ps and then to 100 K, and relaxed it. r²SCAN at 500 eV (PAW, Γ point, dipole correction) then relaxed it for up to 12 steps, towards 0.12 eV/Å. Atoms tagged 0 stayed where the potentials put them, and those tagged 2 moved as one body. The undoped stacks' and crystalline oxides' values were calculated beforehand in the DFT code, with the same PAW files. A threshold shift is the vacuum step of a blank, which is the same stack with a layer of HfO₂, less this stack's. In trials with P alone, no chain of bonds joined the silica to the hafnia in 3 of 16 cells. The shift of such a cell is that of two separate faces with the oxide between them, and not of a bonded gate stack.", "check_against_measurements": "This method missed its check: for six elements, differences between mean shifts were 0.32 V off, where 0.25 was allowed and predicting no change gives 0.44. That supports a large change's direction, and not its size. The other quantities are unchecked. No measured shift was compared for P. Measured with Sr alone, in other stacks: the most negative of five caps of unknown dose (Kirsch et al., Applied Physics Letters, 2008), whose shifts were 0.25 to 0.6 V in size (Sivasubramani et al., VLSI Symposium 2007).", "limits": "There is no silicon channel, gate metal or fixed charge, and the layer was put at the interface by hand. The potentials have no explicit long-range electrostatics. PET-MAD's energies favour large dipoles more than r²SCAN's do, so it probably exaggerates differences between layers. The slab's free faces can set its gap. The melt's height is fixed by an assumed volume for each oxide, which the added thickness mostly repeats.", "note": "This is one small glass. Its step scatters from glass to glass by 0.6 to 1.2 V, depending on the layer, so only the mean of many is a prediction. A state's shares are as the DFT code divides it among the atoms, and another division would give other shares.", "zero_of_the_shifts": "The blank only adds HfO₂ to HfO₂, which should shift nothing, yet its vacuum step lies 0.26 ± 0.05 V from that of the stack with no layer, for an unknown cause. So the zero of these shifts is unsure by about that much, and those from the blank were mostly more negative than the measured ones.", "threshold_shift_of_all_cells_V": {"mean": -0.526, "standard_error": 0.096, "cells": 126, "mean_from_the_stack_with_no_layer": -0.262}, "r2SCAN": {"vacuum_step_hafnia_less_silica_eV": -0.49, "slab_gap_eV": 4.065, "highest_filled_state_shares": {"O": 0.95, "Si": 0.0, "Hf": 0.05, "P": 0.0, "Sr": 0.0}, "lowest_empty_state_shares": {"O": 0.53, "Si": 0.47, "Hf": 0.0, "P": 0.0, "Sr": 0.0}, "threshold_shift_V": -0.925, "largest_force_left_eV_per_angstrom": 0.087, "dopants": {"P": {"effective_coordination_number": 3.86, "oxygen_bond_angstrom": 1.536, "share_of_its_oxygens_on_Si": 0.14, "share_of_its_oxygens_on_Hf": 0.55}, "Sr": {"effective_coordination_number": 4.8, "oxygen_bond_angstrom": 2.492, "share_of_its_oxygens_on_Si": 0.1, "share_of_its_oxygens_on_Hf": 0.5}}, "Si_O_Si_bridges": 46, "oxygens_on_one_Si": 4, "O_O_bonds": 0}, "structure_from_the_learned_potentials": {"cell_angstrom": [10.5, 10.5, 30.0], "elements": "O O O O O Si Si O Si Si Si O Si Si O O O Si O Si Si O O Si Si Si O O O O O Si O O O O O O O O Si O O O Si O O O O O O O O Si O O O Si Si O Si Si Si O Si O Si O O O O O Hf O O O Hf O Hf O O O O O O O Hf O O O Hf Hf O O O O Hf O O O O O O Hf Hf O Hf O Hf O O Hf O O Hf Hf O O Hf O Hf O Hf O Hf O Hf O O Hf O Hf O O Hf O O O O O O O Hf Hf O P P O O P O O P O O Sr P O O O O Sr O O O O P O O", "tags": "1010110000001111001011010011000100110011101000010101110010110100101101102112222212121122122122212121111111122221112221122112111222121212212112111111111111111111111111111", "positions_angstrom": [[9.633, 7.816, 10.543], [6.463, 9.793, 5.284], [8.376, 6.298, 12.183], [7.145, 3.904, 5.665], [5.847, 5.265, 12.283], [9.313, 0.968, 9.025], [5.062, 9.721, 6.122], [4.737, 3.018, 6.208], [2.286, 0.317, 6.202], [1.471, 7.931, 7.471], [6.609, 5.971, 8.557], [3.157, 4.156, 7.938], [2.308, 6.384, 11.338], [9.674, 6.325, 11.176], [1.132, 8.262, 9.016], [3.198, 6.052, 12.657], [5.326, 6.929, 8.183], [5.747, 4.28, 6.4], [3.037, 7.687, 10.735], [3.699, 2.698, 7.398], [0.263, 8.944, 10.207], [4.742, 1.71, 11.08], [3.79, 0.089, 5.566], [4.432, 5.081, 13.024], [8.681, 3.822, 6.233], [6.807, 9.943, 8.552], [9.921, 10.259, 9.876], [3.364, 10.307, 9.965], [4.597, 8.189, 6.013], [6.177, 4.528, 7.951], [0.676, 4.201, 8.577], [4.685, 0.766, 9.746], [8.748, 3.639, 7.853], [8.982, 10.395, 5.345], [0.719, 6.256, 11.758], [6.766, 6.288, 10.142], [1.889, 9.407, 6.914], [8.011, 6.479, 7.837], [9.658, 2.357, 9.811], [7.722, 0.789, 8.846], [2.17, 4.127, 9.245], [4.516, 2.015, 8.617], [3.885, 3.625, 12.632], [9.978, 0.842, 7.561], [9.97, 1.032, 5.945], [5.452, 10.163, 7.661], [8.366, 7.775, 5.522], [2.452, 2.924, 10.359], [2.732, 6.909, 7.219], [1.332, 9.391, 11.364], [0.962, 0.732, 5.338], [3.965, 9.324, 12.413], [2.617, 1.395, 12.552], [2.954, 9.245, 11.146], [9.45, 2.54, 5.586], [2.49, 1.681, 7.075], [6.144, 7.811, 12.473], [7.912, 9.303, 5.863], [5.198, 8.841, 13.359], [5.92, 10.115, 9.938], [9.066, 6.73, 6.577], [6.796, 6.476, 11.771], [4.341, 6.862, 6.873], [4.889, 5.607, 5.968], [3.426, 2.473, 11.605], [9.337, 5.275, 5.895], [9.707, 3.837, 9.145], [5.798, 10.01, 14.208], [0.046, 7.358, 6.907], [2.534, 5.411, 10.096], [9.393, 5.041, 10.188], [7.828, 9.237, 7.497], [9.486, 9.296, 23.176], [2.177, 8.524, 17.327], [4.526, 6.443, 16.854], [0.099, 0.546, 22.896], [6.818, 7.545, 24.267], [5.667, 2.296, 24.706], [4.227, 2.294, 23.186], [2.858, 9.287, 24.648], [1.576, 6.639, 19.446], [0.414, 5.796, 24.712], [4.776, 5.367, 14.615], [5.667, 5.799, 24.706], [9.222, 5.838, 21.094], [8.989, 2.244, 21.033], [6.819, 4.046, 24.272], [2.857, 5.79, 24.66], [3.828, 5.701, 21.071], [0.1, 4.044, 22.899], [9.484, 2.296, 23.178], [2.923, 7.51, 20.648], [2.821, 0.544, 22.701], [5.347, 4.044, 22.89], [2.858, 2.286, 24.665], [0.173, 2.23, 17.851], [9.485, 5.796, 23.175], [4.13, 2.404, 21.043], [0.415, 2.293, 24.716], [10.256, 0.156, 16.548], [6.454, 0.695, 19.181], [6.632, 6.904, 15.541], [8.064, 3.07, 16.456], [5.109, 2.234, 19.176], [8.036, 7.506, 20.486], [6.539, 3.214, 20.004], [8.091, 0.391, 20.528], [5.348, 7.542, 22.881], [4.23, 5.792, 23.185], [2.824, 7.532, 22.7], [8.106, 2.3, 24.644], [5.326, 5.837, 18.908], [3.851, 0.533, 19.248], [6.754, 5.847, 20.335], [1.567, 7.541, 24.285], [1.565, 4.041, 24.292], [8.075, 4.046, 22.687], [4.0, 9.327, 21.057], [3.385, 9.459, 16.214], [8.074, 0.55, 22.687], [6.815, 0.546, 24.269], [9.261, 7.576, 18.835], [2.357, 0.411, 20.532], [8.106, 9.296, 24.637], [2.834, 3.846, 20.604], [4.329, 7.561, 19.232], [5.281, 9.416, 19.263], [2.822, 4.034, 22.708], [0.416, 9.294, 24.713], [4.232, 9.292, 23.178], [6.737, 7.647, 18.489], [1.567, 0.542, 24.287], [3.619, 1.963, 14.813], [0.103, 7.546, 22.891], [8.178, 4.104, 20.574], [5.667, 9.296, 24.699], [8.107, 5.8, 24.639], [1.621, 2.293, 20.446], [8.077, 7.544, 22.684], [5.059, 9.63, 17.204], [6.781, 9.178, 20.627], [5.345, 0.546, 22.884], [0.719, 8.235, 18.684], [8.087, 7.36, 17.077], [1.099, 1.947, 14.442], [3.413, 2.184, 16.419], [2.347, 1.221, 14.078], [10.177, 8.091, 16.575], [0.885, 10.491, 18.785], [10.329, 0.81, 18.029], [2.479, 10.259, 14.462], [2.79, 0.841, 16.823], [9.672, 9.352, 15.804], [8.975, 0.493, 18.657], [4.84, 2.251, 17.027], [6.698, 0.735, 16.04], [5.139, 6.625, 15.499], [1.531, 9.01, 20.458], [4.443, 7.866, 14.713], [4.086, 4.124, 19.023], [9.25, 9.314, 21.034], [0.25, 3.553, 15.982], [8.861, 5.463, 16.575], [2.577, 3.392, 16.639], [8.158, 9.272, 16.265], [8.815, 4.147, 18.638], [8.058, 4.319, 17.308], [9.893, 9.465, 14.369], [6.661, 4.916, 17.588]]}, "structure_after_r2SCAN": {"cell_angstrom": [10.5, 10.5, 30.0], "elements": "O O O O O Si Si O Si Si Si O Si Si O O O Si O Si Si O O Si Si Si O O O O O Si O O O O O O O O Si O O O Si O O O O O O O O Si O O O Si Si O Si Si Si O Si O Si O O O O O Hf O O O Hf O Hf O O O O O O O Hf O O O Hf Hf O O O O Hf O O O O O O Hf Hf O Hf O Hf O O Hf O O Hf Hf O O Hf O Hf O Hf O Hf O Hf O O Hf O Hf O O Hf O O O O O O O Hf Hf O P P O O P O O P O O Sr P O O O O Sr O O O O P O O", "tags": "1010110000001111001011010011000100110011101000010101110010110100101101102112222212121122122122212121111111122221112221122112111222121212212112111111111111111111111111111", "positions_angstrom": [[9.581, 7.784, 10.532], [6.463, 9.793, 5.284], [8.324, 6.229, 12.183], [7.145, 3.904, 5.665], [5.773, 5.171, 12.216], [9.28, 0.965, 9.012], [5.062, 9.721, 6.122], [4.737, 3.018, 6.208], [2.286, 0.317, 6.202], [1.471, 7.931, 7.471], [6.609, 5.971, 8.557], [3.157, 4.156, 7.938], [2.242, 6.356, 11.299], [9.616, 6.299, 11.172], [1.073, 8.265, 8.996], [3.144, 6.009, 12.587], [5.326, 6.929, 8.183], [5.747, 4.28, 6.4], [2.942, 7.649, 10.653], [3.699, 2.698, 7.398], [0.193, 8.927, 10.188], [4.681, 1.627, 11.061], [3.79, 0.089, 5.566], [4.334, 4.973, 12.916], [8.681, 3.822, 6.233], [6.807, 9.943, 8.552], [9.815, 10.218, 9.853], [3.348, 10.241, 9.854], [4.597, 8.189, 6.013], [6.177, 4.528, 7.951], [0.676, 4.201, 8.577], [4.668, 0.717, 9.709], [8.748, 3.639, 7.853], [8.982, 10.395, 5.345], [0.662, 6.22, 11.744], [6.767, 6.251, 10.134], [1.889, 9.407, 6.914], [8.011, 6.479, 7.837], [9.657, 2.342, 9.802], [7.687, 0.826, 8.795], [2.158, 4.09, 9.223], [4.516, 2.015, 8.617], [3.742, 3.541, 12.529], [9.978, 0.842, 7.561], [9.97, 1.032, 5.945], [5.452, 10.163, 7.661], [8.366, 7.775, 5.522], [2.4, 2.834, 10.252], [2.732, 6.909, 7.219], [1.285, 9.387, 11.307], [0.962, 0.732, 5.338], [3.924, 9.275, 12.292], [2.454, 1.269, 12.352], [2.898, 9.211, 11.055], [9.45, 2.54, 5.586], [2.49, 1.681, 7.075], [6.07, 7.729, 12.416], [7.912, 9.303, 5.863], [5.097, 8.746, 13.284], [5.928, 10.092, 9.933], [9.066, 6.73, 6.577], [6.742, 6.397, 11.764], [4.341, 6.862, 6.873], [4.889, 5.607, 5.968], [3.33, 2.367, 11.519], [9.337, 5.275, 5.895], [9.708, 3.821, 9.141], [5.65, 9.906, 14.158], [0.046, 7.358, 6.907], [2.509, 5.348, 10.1], [9.363, 5.017, 10.177], [7.828, 9.237, 7.497], [9.024, 8.999, 22.925], [1.922, 8.334, 17.109], [4.228, 6.325, 16.667], [-0.363, 0.25, 22.646], [6.356, 7.249, 24.016], [5.204, 1.999, 24.456], [3.765, 1.998, 22.936], [2.396, 8.991, 24.398], [1.234, 6.387, 19.14], [-0.048, 5.5, 24.462], [4.588, 5.192, 14.511], [5.205, 5.503, 24.456], [8.82, 5.551, 20.838], [8.581, 1.954, 20.783], [6.357, 3.75, 24.022], [2.395, 5.494, 24.41], [3.377, 5.408, 20.839], [-0.362, 3.748, 22.649], [9.022, 2.0, 22.928], [2.544, 7.231, 20.397], [2.359, 0.248, 22.451], [4.885, 3.748, 22.64], [2.396, 1.99, 24.414], [-0.191, 2.011, 17.563], [9.023, 5.5, 22.924], [3.671, 2.1, 20.801], [-0.047, 1.997, 24.465], [9.928, -0.045, 16.239], [6.074, 0.438, 18.947], [6.387, 6.74, 15.364], [7.757, 2.861, 16.167], [4.697, 1.966, 18.974], [7.661, 7.228, 20.217], [6.116, 2.949, 19.803], [7.713, 0.116, 20.263], [4.886, 7.246, 22.63], [3.768, 5.496, 22.935], [2.362, 7.236, 22.45], [7.644, 2.003, 24.394], [4.96, 5.533, 18.658], [3.466, 0.25, 19.008], [6.367, 5.561, 20.079], [1.105, 7.245, 24.035], [1.103, 3.744, 24.041], [7.612, 3.749, 22.437], [3.592, 9.05, 20.818], [3.095, 9.286, 15.996], [7.612, 0.254, 22.436], [6.353, 0.25, 24.019], [8.961, 7.327, 18.613], [1.963, 0.158, 20.286], [7.644, 9.0, 24.386], [2.391, 3.571, 20.359], [4.023, 7.27, 19.053], [4.893, 9.152, 19.057], [2.36, 3.737, 22.457], [-0.046, 8.997, 24.463], [3.769, 8.996, 22.928], [6.455, 7.364, 18.257], [1.105, 0.246, 24.037], [3.354, 1.778, 14.609], [-0.36, 7.25, 22.641], [7.773, 3.819, 20.331], [5.205, 8.999, 24.449], [7.644, 5.503, 24.388], [1.191, 2.018, 20.176], [7.614, 7.247, 22.434], [4.748, 9.393, 17.002], [6.401, 8.904, 20.38], [4.883, 0.25, 22.634], [0.4, 8.0, 18.406], [7.828, 7.167, 16.866], [0.839, 1.778, 14.174], [3.107, 1.998, 16.198], [2.096, 1.052, 13.861], [9.92, 7.888, 16.352], [0.501, 10.264, 18.509], [9.967, 0.589, 17.734], [2.22, 10.083, 14.209], [2.468, 0.661, 16.592], [9.412, 9.114, 15.516], [8.591, 0.272, 18.337], [4.52, 2.043, 16.831], [6.502, 0.554, 16.061], [4.901, 6.487, 15.345], [1.159, 8.751, 20.186], [4.248, 7.727, 14.527], [3.685, 3.845, 18.802], [8.855, 9.044, 20.771], [-0.06, 3.393, 15.719], [8.5, 5.249, 16.378], [2.271, 3.207, 16.389], [7.897, 9.026, 15.941], [8.402, 3.879, 18.397], [7.686, 4.08, 17.056], [9.708, 9.149, 14.092], [6.256, 4.594, 17.312]]}, "run_times": ["melt and quench of 2 cells with the learned potential PET-MAD, 64 runs (169 atoms): 3,320 to 8,867 s each on 4 vCPUs (AMD EPYC).", "r²SCAN relaxation, 127 runs (169 atoms): 142 to 1,340 s each on 16 vCPUs (AMD EPYC, Intel Xeon).", "HSE06 single point, 4 runs (169 atoms): 420 to 1,516 s each on 16 vCPUs (AMD EPYC, Intel Xeon)."]}